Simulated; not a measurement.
{"step": "Al(C2H5)(dmap)* → Al(dmap)* + C2H5*", "abbreviations": {"dmap": "1-dimethylamino-2-propoxide, C5H12NO"}, "face": "θ-CuAl₂(101)", "about": "Part of a network of reactions for the thermal atomic layer deposition of CuAl2 on itself. The slab was cut from the crystal at rev-vdW-DF2's lattice (a = 6.044, c = 4.870 Å), and is 6.3 Å thick, with its lowest 42% of atoms held and Al and Cu outermost. In rev-vdW-DF2 its surface energy is 20% above that of the lowest face that was tried, (001), at chemical potentials midway between those of the film's equilibria with its two neighbouring solids. In rev-vdW-DF2's tests of this slab with Cl, CO and an adatom, a finer k-mesh than the energies' moved an energy of adsorption by up to 0.03 eV (2.5%), a wider cell (where the site was the same) by 0.01 eV (1.1%), and more held layers by 0.11 eV (10.4%), where the percentages are of those energies' mean size. By rev-vdW-DF2's static energies this ending would take up more Al even at the film's Al-poor limit, so a lone fragment here binds to a face that would probably be partly covered. The film is taken to be this form of the crystal, though it may grow in another, or be amorphous.", "method": "Plane-wave PAW DFT in our DFT code. rev-vdW-DF2 made the structures and vibrations, from starts that learned potentials proposed, and r²SCAN+rVV10, optB88-vdW and RPBE are single points on those structures. optB88-vdW is close kin to rev-vdW-DF2, so their agreement shows little, and RPBE has no dispersion, so it binds large fragments too weakly. A star marks what is adsorbed. Each fragment is alone in its cell on a clean face, where a film that grows is crowded and rough. Energies are electronic, with no zero-point energy unless they say so. The slab is Al64Cu32, with its lowest 40 atoms held, in a cell of 1.88 nm² by 25 Å, with a dipole correction. Its k-mesh is 2×2 shifted for structures and 2×2 shifted for energies, which are extrapolated from a Gaussian smearing of 0.2 eV. Each energy had a search for lower electronic states. rev-vdW-DF2's also tested for a magnet, and the other methods have spin only where it found one. Wavenumbers are with the slab held still, so by the reduced mass the stretch of a bond to one of its atoms is too low, by up to about half where that atom is much the lighter. Reactants and products are each at their lowest found, and apart, from runs that aren't among those timed here. Atoms count as bonded within 1.22 times the sum of their covalent radii plus 0.1 Å, and hollows of different stacking aren't told apart.", "search": "The learned potential PET-MAD began 18 scans and 40 guesses with the bonds half made, and refined the lowest, which it also tried at 24 other places. Another learned potential climbed from 32 copies of the lowest tops. DFT tried 3 of the lowest paths, and a lower one may exist. Moves between sites and conformers are taken to be faster than the step. One calculator jumped between all these structures, which is the likely cause of any warning on its trajectory's energy.", "known_errors": ["Against 15 barriers of small molecules on Ru, Rh, Ir and NiAl, derived from measurements (three are those of functionals that match molecular beams, one of them RPBE), the mean absolute error was 0.41 eV (46% of the mean size) in rev-vdW-DF2, 0.50 (55%) in r²SCAN+rVV10, 0.35 (39%) in optB88-vdW and 0.16 (18%) in RPBE. On average rev-vdW-DF2 put the 7 from the gas 0.56 eV (77%) too low, the 5 splittings on the surface 0.29 eV (31%) too low and the 3 recombinations 0.28 eV (22%) too high. In rev-vdW-DF2, 29 differences between them of over 0.2 eV (0.87 on average) were 58% off, and 86% had the right sign. So rev-vdW-DF2 missed our pass mark (0.2 eV and 25%, with differences under 50% off and 85% right in sign). RPBE met it. Trends between faces are barely tested. No measured case had a halogen, a precursor or a large ligand, or was on Mo or a silicide.", "In all 26 whole reactions that were checked against tabulated enthalpies (of metal halides, carbonyls and RuO₄), all four methods put the way from the gaseous precursor to the film too far uphill, by a mean 1.6 to 1.9 eV a molecule (47% to 57% of the mean size). Their spread doesn't show this error, and how it's shared among the steps is unknown.", "A random 162 steps were searched again on PET-MAD alone, about three times as hard and from another seed. In rev-vdW-DF2 its top was over 0.1 eV lower (about 14% of a typical barrier) in 24, and that much higher in 11. Only 10 of the lower ones were converged saddles that lead to the products, and those were at most 0.5 eV lower.", "As a test of the program alone, VASP made r²SCAN+rVV10 single points on the same structures for 1099 steps of smaller fragments without spin. Its barriers differed from our DFT code's by a mean 0.004 eV (0.6% of their mean size), and by at most 0.03."], "outcome": "The top is a saddle that was converged on DFT's forces, with a negative curvature along its mode. DFT relaxations from its two sides gave the structures before and after it. Those could stop at 0.05 eV/Å, so either may be a shelf and no true minimum.", "top_above_the_reactants_eV": {"rev-vdW-DF2": 0.92, "r²SCAN+rVV10": 1.01, "optB88-vdW": 1.0, "RPBE": 1.11, "range": "0.19 eV, 19% of their mean size (0.09 eV without RPBE)"}, "reaction_energy_eV": {"rev-vdW-DF2": 0.15, "r²SCAN+rVV10": 0.08, "optB88-vdW": 0.25, "RPBE": 0.1, "range": "0.17 eV, 117% of their mean size (0.17 eV without RPBE)", "signs": "agree"}, "rates": {"about": "By transition-state theory, at kT/h over the highest in free energy of the top and the two sides, with no tunnelling, diffusion or count of equivalent paths. Where two fragments meet, a constant is per site, and is to be multiplied by both coverages. The adsorbate's atoms vibrate harmonically on a rigid slab, with imaginary modes and those under 50 cm⁻¹ raised to that, which understates the entropy of what is loosely bound.", "°C": [200, 300, 400], "forward": {"rev-vdW-DF2_zero_point_change_to_the_top_eV": -0.03, "rev-vdW-DF2_prefactor_over_the_top_at_300_°C_per_s": "1.1e+12", "log10_rate_constant_per_s": {"rev-vdW-DF2": [2.5, 4.2, 5.4], "r²SCAN+rVV10": [1.5, 3.4, 4.7], "optB88-vdW": [1.6, 3.5, 4.8], "RPBE": [0.5, 2.5, 3.9], "range": [2.0, 1.7, 1.5], "range_without_RPBE": [1.0, 0.8, 0.7]}}, "backward": {"rev-vdW-DF2_zero_point_change_to_the_top_eV": 0.0, "rev-vdW-DF2_prefactor_over_the_top_at_300_°C_per_s": "5.5e+11", "log10_rate_constant_per_s": {"rev-vdW-DF2": [3.6, 5.0, 6.0], "r²SCAN+rVV10": [1.9, 3.6, 4.8], "optB88-vdW": [3.8, 5.2, 6.2], "RPBE": [1.0, 2.9, 4.2], "range": [2.8, 2.3, 2.0], "range_without_RPBE": [1.9, 1.6, 1.4]}}}, "in_rev-vdW-DF2": {"apart": {"Al(C2H5)(dmap)*": "Al to 1 Al and 1 Cu; O to 1 Al", "Al(dmap)*": "Al to 4 Al and 1 Cu; O to 1 Al", "C2H5*": "C to 1 Al"}, "along_the_path": {"before": {"eV_against_the_top_on_the_structures_mesh": -0.76, "parting_Al1–C2_Å": 2.01, "bonded": "Al to 1 Al and 1 Cu; O to 1 Al"}, "top": {"eV_against_the_top_on_the_structures_mesh": 0.0, "parting_Al1–C2_Å": 2.39, "bonded": "Al to 4 Al and 1 Cu; C to 1 Al; O to 1 Al"}, "after": {"eV_against_the_top_on_the_structures_mesh": -0.25, "parting_Al1–C2_Å": 3.5, "bonded": "Al to 4 Al and 1 Cu; C to 1 Al; O to 1 Al"}}, "at_the_top": {"bonds_to_the_slab_Å": {"Al1–Cu(s)": [2.57], "Al1–Al(s)": [2.73, 2.74, 2.99, 3.11], "C2–Al(s)": [2.21], "O15–Al(s)": [1.9]}, "own_bonds_Å": {"Al1–C2": 2.39, "C2–C5": 1.53, "C9–C13": 1.52, "Al1–O15": 1.88, "C13–O15": 1.45, "C13–C16": 1.53, "Al1–N19": 2.16, "C16–N19": 1.49, "N19–C20": 1.48, "N19–C24": 1.49}, "bader_charge_e": -0.37, "bader_charges_e": {"Al1": 1.42, "C2": -0.73, "C5": 0.01, "C9": 0.01, "C13": 0.46, "O15": -1.45, "C16": 0.29, "N19": -1.11, "C20": 0.29, "C24": 0.27}, "work_function_eV": {"clean": 4.58, "with_it": 3.28}, "d_band_centre_of_the_bonded_atoms_when_clean_eV": -3.3, "largest_move_of_a_slab_atom_Å": 0.53, "wavenumbers_cm-1": "88i 53 67 76 84 119 129 140 166 176 196 207 222 232 249 262 266 283 307 350 368 395 415 421 475 491 515 598 816 830 871 906 916 940 983 985 999 1042 1065 1080 1117 1149 1160 1169 1202 1226 1256 1296 1319 1352 1357 1361 1371 1393 1418 1424 1428 1429 1429 1434 1440 1447 1451 1458 2889 2894 2895 2920 2924 2932 2934 2950 2960 2981 2983 3000 3008 3013 3014 3044 3049", "structure_Å": "Al1 0.00 0.00 1.23; C2 -0.91 2.07 2.02; H3 -2.00 2.25 2.00; H4 -0.87 1.24 2.76; C5 -0.16 3.26 2.63; H6 -0.43 4.20 2.12; H7 0.93 3.15 2.52; H8 -0.39 3.39 3.70; C9 -3.42 -1.51 3.07; H10 -3.73 -0.48 3.28; H11 -4.06 -1.91 2.27; H12 -3.57 -2.13 3.96; C13 -1.96 -1.55 2.64; H14 -1.70 -2.59 2.35; O15 -1.73 -0.70 1.49; C16 -1.04 -1.05 3.75; H17 -1.00 -1.76 4.59; H18 -1.42 -0.09 4.13; N19 0.33 -0.81 3.21; C20 1.11 0.10 4.08; H21 1.28 -0.37 5.07; H22 2.09 0.28 3.60; H23 0.59 1.05 4.20; C24 1.06 -2.11 3.12; H25 2.04 -1.94 2.66; H26 0.51 -2.82 2.50; H27 1.18 -2.53 4.14; Al(s) -0.04 -0.03 -1.76; Al(s) -0.81 2.19 -0.18; Cu(s) 1.66 -1.31 -0.22; Al(s) 2.09 1.21 -0.08; Al(s) -2.78 -0.49 -0.07"}}, "notes": ["Whatever has over nine atoms other than H is in a wider cell than the rest. Each energy is taken against its own cell's clean slab."], "run_times": ["a search for a fragment's poses with the learned potential PET-MAD (123 atoms): 1,156 s on 16 vCPUs (Intel Xeon).", "a search for a step's saddles with the learned potential PET-MAD (123 atoms): 3,156 s on 16 vCPUs (AMD EPYC).", "rev-vdW-DF2 search for a saddle and its ends in our DFT code, with the learned potential PET-MAD choosing the steps, 2 runs (123 atoms): 989 to 2,118 s each on 16 vCPUs (AMD EPYC, Intel Xeon).", "rev-vdW-DF2 relaxation of a slab in our DFT code (96 atoms): 142 s on 16 vCPUs (Intel Xeon).", "rev-vdW-DF2 single point on a slab in our DFT code, with a search for lower electronic states, 3 runs (96 to 123 atoms): 40 to 225 s each on 16 vCPUs (AMD EPYC, Intel Xeon).", "r²SCAN+rVV10 single point on a slab in our DFT code, with a search for lower electronic states, 2 runs (96 to 123 atoms): 136 to 228 s each on 16 vCPUs (Intel Xeon).", "optB88-vdW single point on a slab in our DFT code, with a search for lower electronic states, 2 runs (96 to 123 atoms): 31 to 73 s each on 16 vCPUs (AMD EPYC, Intel Xeon).", "RPBE single point on a slab in our DFT code, with a search for lower electronic states, 2 runs (96 to 123 atoms): 27 to 42 s each on 16 vCPUs (AMD EPYC).", "searches for saddles and their ends with a learned potential, and not DFT (123 atoms): 38 s on one shared H100.", "rev-vdW-DF2 force constants of an adsorbate by finite differences in our DFT code, 5 runs (123 atoms): 1,134 to 2,052 s each on 16 vCPUs (Intel Xeon)."]}